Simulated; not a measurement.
{"step": "Al(EtCp)(CH3)2* → Al(CH3)2* + (EtCp)*", "abbreviations": {"EtCp": "ethylcyclopentadienyl, C7H9"}, "face": "RuAl(100)", "about": "Part of a network of reactions for the thermal atomic layer deposition of RuAl on itself. The slab was cut from the crystal at rev-vdW-DF2's lattice (a = 2.993 Å), and is 8.8 Å thick, with its lowest 57% of atoms held and Al outermost. In rev-vdW-DF2 it had the lowest surface energy of 8 endings of 5 low-index faces that aren't polar, each in its smallest cell, at chemical potentials midway between those of the film's equilibria with its two neighbouring solids. In rev-vdW-DF2's tests of this slab with Cl, CO and an adatom, a finer k-mesh than the energies' moved an energy of adsorption by up to 0.02 eV (0.9%), a wider cell (where the site was the same) by 0.02 eV (0.9%), and more held layers by 0.02 eV (1.2%), where the percentages are of those energies' mean size.", "method": "Plane-wave PAW DFT in our DFT code. rev-vdW-DF2 made the structures and vibrations, from starts that learned potentials proposed, and r²SCAN+rVV10, optB88-vdW and RPBE are single points on those structures. optB88-vdW is close kin to rev-vdW-DF2, so their agreement shows little, and RPBE has no dispersion, so it binds large fragments too weakly. A star marks what is adsorbed. Each fragment is alone in its cell on a clean face, where a film that grows is crowded and rough. Energies are electronic, with no zero-point energy unless they say so. The slab is Al72Ru54, with its lowest 72 atoms held, in a cell of 1.61 nm² by 27.5 Å, with a dipole correction. Its k-mesh is 2×2 shifted for structures and 3×3 for energies, which are extrapolated from a Gaussian smearing of 0.2 eV. Each energy had a search for lower electronic states. rev-vdW-DF2's also tested for a magnet, and the other methods have spin only where it found one. Wavenumbers are with the slab held still, so by the reduced mass the stretch of a bond to one of its atoms is too low, by up to about half where that atom is much the lighter. Reactants and products are each at their lowest found, and apart, from runs that aren't among those timed here. Free molecules and solids were relaxed in rev-vdW-DF2 too, in cells and meshes of their own, and each method has one cutoff for them and the slab. Atoms count as bonded within 1.22 times the sum of their covalent radii plus 0.1 Å, and hollows of different stacking aren't told apart.", "search": "The learned potential PET-MAD began 32 scans, and refined the lowest, which it also tried at 24 other places. Another learned potential climbed from 32 copies of the lowest tops. DFT tried 3 of the lowest paths, and a lower one may exist. Moves between sites and conformers are taken to be faster than the step. One calculator jumped between all these structures, which is the likely cause of any warning on its trajectory's energy.", "known_errors": ["Against 15 barriers of small molecules on Ru, Rh, Ir and NiAl, derived from measurements (three are those of functionals that match molecular beams, one of them RPBE), the mean absolute error was 0.41 eV (46% of the mean size) in rev-vdW-DF2, 0.50 (55%) in r²SCAN+rVV10, 0.35 (39%) in optB88-vdW and 0.16 (18%) in RPBE. On average rev-vdW-DF2 put the 7 from the gas 0.56 eV (77%) too low, the 5 splittings on the surface 0.29 eV (31%) too low and the 3 recombinations 0.28 eV (22%) too high. In rev-vdW-DF2, 29 differences between them of over 0.2 eV (0.87 on average) were 58% off, and 86% had the right sign. So rev-vdW-DF2 missed our pass mark (0.2 eV and 25%, with differences under 50% off and 85% right in sign). RPBE met it. Trends between faces are barely tested. No measured case had a halogen, a precursor or a large ligand, or was on Mo or a silicide.", "In all 26 whole reactions that were checked against tabulated enthalpies (of metal halides, carbonyls and RuO₄), all four methods put the way from the gaseous precursor to the film too far uphill, by a mean 1.6 to 1.9 eV a molecule (47% to 57% of the mean size). Their spread doesn't show this error, and how it's shared among the steps is unknown.", "A random 162 steps were searched again on PET-MAD alone, about three times as hard and from another seed. In rev-vdW-DF2 its top was over 0.1 eV lower (about 14% of a typical barrier) in 24, and that much higher in 11. Only 10 of the lower ones were converged saddles that lead to the products, and those were at most 0.5 eV lower.", "As a test of the program alone, VASP made r²SCAN+rVV10 single points on the same structures for 1099 steps of smaller fragments without spin. Its barriers differed from our DFT code's by a mean 0.004 eV (0.6% of their mean size), and by at most 0.03."], "outcome": "The top is a saddle that was converged on DFT's forces, with a negative curvature along its mode. DFT relaxations from its two sides gave the structures before and after it. Those could stop at 0.05 eV/Å, so either may be a shelf and no true minimum.", "top_above_the_reactants_eV": {"r²SCAN+rVV10": 0.58, "optB88-vdW": 0.42, "RPBE": 0.46}, "top_above_the_free_molecule_eV": {"r²SCAN+rVV10": -1.16, "optB88-vdW": -1.41, "RPBE": 0.24, "signs": "differ, but only by RPBE's"}, "reaction_energy_eV": {"rev-vdW-DF2": 0.19, "r²SCAN+rVV10": 0.16, "optB88-vdW": 0.19, "RPBE": -0.06, "range": "0.25 eV, 167% of their mean size (0.03 eV without RPBE)", "signs": "differ, but only by RPBE's"}, "rates": {"about": "By transition-state theory, at kT/h over the highest in free energy of the top and the two sides, with no tunnelling, diffusion or count of equivalent paths. Where two fragments meet, a constant is per site, and is to be multiplied by both coverages. The adsorbate's atoms vibrate harmonically on a rigid slab, with imaginary modes and those under 50 cm⁻¹ raised to that, which understates the entropy of what is loosely bound.", "°C": [200, 300, 400], "forward": {"rev-vdW-DF2_zero_point_change_to_the_top_eV": -0.03, "rev-vdW-DF2_prefactor_over_the_top_at_300_°C_per_s": "1.4e+12", "log10_rate_constant_per_s": {"rev-vdW-DF2": [7.7, 8.5, 9.0], "r²SCAN+rVV10": [6.2, 7.3, 8.0], "optB88-vdW": [7.9, 8.7, 9.2], "RPBE": [7.5, 8.3, 8.9], "range": [1.7, 1.4, 1.2], "range_without_RPBE": [1.7, 1.4, 1.2]}}, "backward": {"rev-vdW-DF2_zero_point_change_to_the_top_eV": -0.05, "rev-vdW-DF2_prefactor_over_the_top_at_300_°C_per_s": "6.6e+10", "log10_rate_constant_per_s": {"rev-vdW-DF2": [8.7, 9.0, 9.3], "r²SCAN+rVV10": [7.0, 7.6, 8.1], "optB88-vdW": [8.9, 9.3, 9.5], "RPBE": [5.8, 6.7, 7.3], "range": [3.1, 2.6, 2.2], "range_without_RPBE": [1.9, 1.7, 1.4]}}, "from_the_gas": {"about": "Of an ideal gas that is trapped at every collision, and then either leaves or takes this step, on 15 sites a nm².", "collisions_per_site_and_s_at_10_Pa": [6600.0, 6000.0, 5500.0], "log10_chance_per_collision": {"rev-vdW-DF2": [0.0, 0.0, 0.0], "r²SCAN+rVV10": [0.0, 0.0, 0.0], "optB88-vdW": [0.0, 0.0, 0.0], "RPBE": [-10.0, -9.6, -9.2], "range": [10.0, 9.6, 9.2], "range_without_RPBE": [0.0, 0.0, 0.0]}}}, "in_rev-vdW-DF2": {"apart": {"Al(EtCp)(CH3)2*": "Al to 3 Al and 1 Ru; C to 1 Al (×4)", "Al(CH3)2*": "Al to 4 Al and 1 Ru; C to 1 Al", "(EtCp)*": "C to 1 Al"}, "along_the_path": {"before": {"eV_against_the_top_on_the_structures_mesh": -0.45, "parting_Al1–C20_Å": 2.36, "bonded": "Al to 3 Al and 1 Ru; C to 1 Al (×4)"}, "top": {"eV_against_the_top_on_the_structures_mesh": 0.0, "parting_Al1–C20_Å": 3.25, "bonded": "Al to 4 Al and 1 Ru; C to 1 Al (×5)"}, "after": {"eV_against_the_top_on_the_structures_mesh": 0.0, "parting_Al1–C20_Å": 3.38, "bonded": "Al to 4 Al and 1 Ru; C to 1 Al (×4)"}}, "at_the_top": {"bonds_to_the_slab_Å": {"Al1–Ru(s)": [2.49], "Al1–Al(s)": [2.59, 2.81, 2.83, 2.96], "C6–Al(s)": [2.37], "C17–Al(s)": [2.05], "C18–Al(s)": [2.1], "C20–Al(s)": [2.48], "C24–Al(s)": [2.18]}, "own_bonds_Å": {"Al1–C2": 1.98, "Al1–C6": 2.09, "C10–C14": 1.53, "C14–C17": 1.54, "C17–C18": 1.57, "C18–C20": 1.5, "C20–C22": 1.39, "C17–C24": 1.55, "C22–C24": 1.43}, "bader_charge_e": -1.57, "bader_charges_e": {"Al1": 1.97, "C2": -0.71, "C6": -0.84, "C10": 0.02, "C14": 0.06, "C17": -0.53, "C18": -0.55, "C20": -0.3, "C22": -0.09, "C24": -0.47}, "work_function_eV": {"clean": 3.39, "with_it": 3.6}, "d_band_centre_of_the_bonded_atoms_when_clean_eV": -1.23, "wavenumbers_cm-1": "37i 80 81 88 105 132 136 143 161 174 188 193 210 212 229 232 275 290 320 387 461 535 542 566 594 611 623 646 666 674 738 760 770 794 869 884 894 944 954 1013 1032 1048 1061 1100 1168 1176 1212 1241 1259 1284 1324 1347 1373 1388 1395 1397 1405 1424 1442 1447 2859 2887 2890 2891 2911 2934 2941 2979 2981 2982 2991 2996 3001 3066 3091", "structure_Å": "Al1 0.00 0.00 1.67; C2 -1.17 -0.19 3.26; H3 -1.04 -1.20 3.69; H4 -0.91 0.54 4.04; H5 -2.25 -0.08 3.04; C6 1.92 -0.16 2.50; H7 1.86 0.59 3.30; H8 1.81 -1.16 2.97; H9 2.97 -0.12 2.18; C10 -0.12 5.99 4.62; H11 -0.01 6.79 5.36; H12 -1.07 5.48 4.82; H13 0.69 5.26 4.79; C14 -0.08 6.55 3.19; H15 -0.89 7.30 3.08; H16 0.87 7.11 3.05; C17 -0.21 5.51 2.07; C18 0.94 4.43 2.09; H19 1.74 4.67 2.81; C20 0.25 3.15 2.43; H21 0.77 2.29 2.86; C22 -1.13 3.35 2.56; H23 -1.83 2.57 2.87; C24 -1.50 4.67 2.17; H25 -2.38 5.12 2.64; Ru(s) -0.19 0.03 -0.81; Al(s) -0.19 2.33 0.13; Al(s) -2.46 0.05 0.02; Al(s) -0.21 -2.28 0.01; Al(s) 2.09 0.04 0.14; Al(s) -0.20 6.30 0.18; Al(s) 1.82 4.29 0.20; Al(s) -2.25 4.31 0.15"}}, "notes": ["Whatever has over nine atoms other than H is in a wider cell than the rest. Each energy is taken against its own cell's clean slab.", "No barrier was sought between the gas and its adsorbed state."], "doubts": ["Some of these results are doubtful; see the notes after them."], "notes_on_the_results": {"doubts": ["Al(EtCp)(CH3)2* has a ring that lies on the slab, and holds its Al by only one carbon, so it's well on the way to splitting."]}, "run_times": ["a search for a fragment's poses with the learned potential PET-MAD (151 atoms): 1,761 s on 16 vCPUs (AMD EPYC).", "a search for a step's saddles with the learned potential PET-MAD (151 atoms): 3,928 s on 16 vCPUs (AMD EPYC).", "rev-vdW-DF2 search for a saddle and its ends in our DFT code, with the learned potential PET-MAD choosing the steps, 2 runs (151 atoms): 874 to 2,945 s each on 16 vCPUs (AMD EPYC).", "rev-vdW-DF2 relaxation of a slab in our DFT code (126 atoms): 84 s on 16 vCPUs (AMD EPYC).", "rev-vdW-DF2 single point on a slab in our DFT code, with a search for lower electronic states, 3 runs (126 to 151 atoms): 52 to 442 s each on 16 vCPUs (AMD EPYC).", "r²SCAN+rVV10 single point on a slab in our DFT code, with a search for lower electronic states, 2 runs (126 to 151 atoms): 325 to 418 s each on 16 vCPUs (AMD EPYC).", "optB88-vdW single point on a slab in our DFT code, with a search for lower electronic states, 2 runs (126 to 151 atoms): 91 to 119 s each on 16 vCPUs (AMD EPYC).", "RPBE single point on a slab in our DFT code, with a search for lower electronic states, 2 runs (126 to 151 atoms): 63 to 109 s each on 16 vCPUs (AMD EPYC).", "searches for saddles and their ends with a learned potential, and not DFT (151 atoms): 28 s on one shared H100.", "rev-vdW-DF2 force constants of an adsorbate by finite differences in our DFT code, 5 runs (151 atoms): 801 to 1,155 s each on 16 vCPUs (AMD EPYC)."]}